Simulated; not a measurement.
{"formula": "VW4Mo", "space_group": "C2/m", "property": "orbital make-up of the electronic states", "method": {"name": "r²SCAN, with Löwdin's projections of the states", "program": "our DFT code", "known_error": "In our tests on 61 crystals, our DFT code and VASP agreed within 0.05 eV on a centre and 1 point on a share nine times in ten, but another choice of orbitals often changes a share by 10 to 60% of itself, and typically moves a centre by 0.1 eV, or by 0.3 for an early metal's d and 0.7 for a metal's p."}, "notes": ["Our DFT code projects the states on free atoms' orbitals, made orthogonal by Löwdin's method, and our own script averages over energy, so counts and shares are approximate.", "A shell's centre is the mean energy of the middle 80% of its filled states, over all its element's atoms, and its marks are the means around their 10% and 90% points. Its count includes its share of the bonds, so a formally empty shell has one too.", "Energies are from the Fermi level, and states are counted down to −17 eV. A shell may have gaps between its marks, so its centre is a mean and needn't be a level. Weight in a distant band can pull a mark far out, and the centre too.", "Densities of states are of both spins, and are converged to about 5%, except beside narrow peaks and in dips. Those at the Fermi level are averaged over about 0.1 eV, so beside a steep edge they take in its tail.", "The rest of the states lies in shells that aren't named, such as most elements' outer s, or in no orbital, as between the atoms. Most metals' empty p shells aren't projected on, so their neighbours' counts and shares take in part of that weight.", "These states are calculated without spin–orbit coupling, which would split W 5d."], "caution": "The crystal's structure or ground state is in some doubt; see the notes after the results.", "structure": {"cell": {"a": 9.903, "b": 3.137, "c": 6.266, "beta": 108.42}, "sites": [["V", "2a", 0, 0, 0], ["W", "4i", 0.3343, 0, 0.1648], ["W", "4i", 0.3345, 0, 0.6695], ["Mo", "2c", 0, 0, 0.5]], "relaxed_in": "r²SCAN", "starting_structure": "a calculated one from the Alexandria database"}, "values": {"filled_shells": {"V 3d": {"electrons_per_atom": 3.9, "centre_eV": -1.93, "lower_mark_eV": -4.2, "upper_mark_eV": -0.7}, "W 5d": {"electrons_per_atom": 4.9, "centre_eV": -2.87, "lower_mark_eV": -5.0, "upper_mark_eV": -1.1}, "Mo 4d": {"electrons_per_atom": 5.2, "centre_eV": -2.99, "lower_mark_eV": -5.1, "upper_mark_eV": -1.2}}, "states_at_the_fermi_level_per_eV_per_atom": 0.4, "mean_states_per_eV_per_atom_in_ranges_from_the_fermi_level": {"−1.5 to 0 eV": 0.8, "−0.3 to 0 eV": 0.37, "0 to 0.3 eV": 0.41, "0 to 1.5 eV": 0.63}, "shares_at_the_fermi_level_percent": {"W 5d": 47, "V 3d": 21, "Mo 4d": 13, "the rest": 19}, "states_at_the_fermi_level_per_eV_per_atom_of_its_element": {"V 3d": 0.51, "W 5d": 0.28, "Mo 4d": 0.32}}, "ground_state": {"method": "r²SCAN", "program": "our DFT code", "energy_above_hull_meV_per_atom": 7, "magnetic_order": "none"}, "notes_on_the_results": {"notes": ["Within 1.5 eV of the Fermi level the density of states, per eV and atom and averaged over about 0.1 eV, is highest (1.52) at the lower end of that range. Within 1.5 eV of the Fermi level it is lowest (0.36) at −0.20 eV.", "The remaining notes are on the crystal's structure and ground state.", "Another structure of this formula, one from Alexandria in space group P-3m1, lies 7 meV per atom below the crystal."]}, "run_times": {"this_property": ["Our DFT code, r²SCAN single point with density of states (6 atoms, 864 k-points, 5,324-point k-mesh for the density of states): 35 s on 16 vCPUs (AMD EPYC)."]}}